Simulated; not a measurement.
{"material": "amorphous SiO₂/largely crystalline HfO₂ with an oxide layer of 75% Y and 25% Mg", "family": "dipole layers between amorphous silica and largely crystalline hafnia", "design": {"dopant": "Mg", "codopant": "Y", "share": 75}, "added_cations_1e14_per_cm2": {"Mg": 1.81, "Y": 5.44}, "method": "Learned potentials made this structure. NEP89 quenched the two films, and PET-MAD relaxed them, and then, with every mass set to 25 u, melted the middle of the stack at 5000 K, held it at 3200 K for 4.5 ps, cooled it to 1400 K in 9 ps and then to 100 K, and relaxed it. r²SCAN at 500 eV (PAW, Γ point, dipole correction) then relaxed it for up to 12 steps, towards 0.12 eV/Å. Atoms tagged 0 stayed where the potentials put them, and those tagged 2 moved as one body. The undoped stacks' and crystalline oxides' values were calculated beforehand in the DFT code, with the same PAW files. A threshold shift is the vacuum step of a blank, which is the same stack with a layer of HfO₂, less this stack's.", "check_against_measurements": "This method missed its check: for six elements, differences between mean shifts were 0.32 V off, where 0.25 was allowed and predicting no change gives 0.44. That supports a large change's direction, and not its size. The other quantities are unchecked. Measured with Y alone, in other stacks: −0.14 V for 0.1 nm of its oxide, and −0.22 V for 0.7 nm (Zheng et al., IEEE Transactions on Electron Devices, 2022).", "limits": "There is no silicon channel, gate metal or fixed charge, and the layer was put at the interface by hand. The potentials have no explicit long-range electrostatics. PET-MAD's energies favour large dipoles more than r²SCAN's do, so it probably exaggerates differences between layers. The slab's free faces can set its gap. The melt's height is fixed by an assumed volume for each oxide, which the added thickness mostly repeats.", "note": "This is one small glass. Its step scatters from glass to glass by 0.6 to 1.2 V, depending on the layer, so only the mean of many is a prediction. A state's shares are as the DFT code divides it among the atoms, and another division would give other shares.", "zero_of_the_shifts": "The blank only adds HfO₂ to HfO₂, which should shift nothing, yet its vacuum step lies 0.26 ± 0.05 V from that of the stack with no layer, for an unknown cause. So the zero of these shifts is unsure by about that much, and those from the blank were mostly more negative than the measured ones.", "threshold_shift_of_all_cells_V": {"mean": -0.417, "standard_error": 0.074, "cells": 127, "mean_from_the_stack_with_no_layer": -0.151}, "r2SCAN": {"vacuum_step_hafnia_less_silica_eV": -1.527, "slab_gap_eV": 3.847, "highest_filled_state_shares": {"Si": 0.01, "O": 0.95, "Hf": 0.03, "Y": 0.01, "Mg": 0.0}, "lowest_empty_state_shares": {"Si": 0.0, "O": 0.4, "Hf": 0.59, "Y": 0.01, "Mg": 0.0}, "threshold_shift_V": 0.675, "largest_force_left_eV_per_angstrom": 0.197, "dopants": {"Mg": {"effective_coordination_number": 4.76, "oxygen_bond_angstrom": 2.069, "share_of_its_oxygens_on_Si": 0.3, "share_of_its_oxygens_on_Hf": 0.8}, "Y": {"effective_coordination_number": 5.32, "oxygen_bond_angstrom": 2.264, "share_of_its_oxygens_on_Si": 0.36, "share_of_its_oxygens_on_Hf": 0.68}}, "Si_O_Si_bridges": 42, "oxygens_on_one_Si": 12, "O_O_bonds": 0}, "structure_from_the_learned_potentials": {"cell_angstrom": [10.5, 10.5, 29.0], "elements": "Si O Si O O O O O O Si O O O O Si Si O Si O Si O O O O Si O Si Si O O Si O O Si Si Si O O O Si O Si O O O Si Si Si Si O O O O O O O O O O O Si Si O O Si O O Si O O O O O O O Hf Hf O O Hf O O O Hf O O Hf O Hf O O Hf O Hf O O Hf Hf O O Hf O O Hf O O O O Hf Hf Hf O O O O O Hf O Hf O O O O O O O O Hf Hf O O O Hf Hf Hf O O O O O O Hf Hf O O O O Y O O O O Mg O Y O Mg Y Y Y O O Y", "tags": "0001010000110101000111100111100111110110010100100001100100011101111000111121211111212121212121111122121121212222111221222221121112212212122212221111111111111111111", "positions_angstrom": [[9.522, 5.212, 6.506], [1.116, 10.161, 7.717], [8.882, 2.516, 6.5], [2.51, 9.457, 11.848], [2.77, 6.05, 5.674], [7.906, 3.097, 12.91], [8.828, 3.955, 5.723], [6.67, 3.954, 9.072], [2.35, 8.626, 5.792], [1.227, 9.735, 6.127], [1.176, 9.346, 16.049], [9.86, 5.081, 12.51], [7.623, 1.512, 6.233], [4.096, 8.094, 10.261], [9.323, 7.994, 6.446], [3.41, 4.448, 9.247], [2.025, 3.406, 5.412], [4.542, 7.228, 8.957], [2.175, 1.933, 7.462], [3.158, 0.404, 11.4], [8.721, 1.265, 10.522], [0.499, 1.76, 9.437], [9.998, 3.496, 14.499], [5.944, 7.46, 8.138], [6.15, 8.318, 6.758], [2.898, 1.552, 12.507], [9.136, 6.568, 12.09], [10.339, 7.989, 9.543], [2.692, 0.574, 9.816], [8.635, 5.38, 7.874], [1.447, 2.0, 6.005], [7.142, 9.707, 10.643], [6.244, 2.343, 11.023], [6.109, 10.01, 11.842], [9.444, 3.56, 13.006], [9.891, 2.39, 10.421], [1.71, 0.561, 5.284], [4.246, 3.087, 9.527], [5.879, 8.798, 12.885], [3.375, 7.465, 6.242], [9.518, 6.581, 5.664], [6.525, 2.276, 12.612], [7.717, 8.217, 6.338], [4.453, 5.696, 9.501], [3.365, 7.484, 7.868], [2.111, 4.739, 6.388], [2.57, 8.072, 10.971], [8.258, 4.146, 8.849], [6.875, 0.624, 7.399], [3.033, 4.495, 7.683], [9.944, 7.774, 7.952], [6.734, 0.635, 12.935], [9.185, 3.877, 10.17], [5.924, 9.937, 6.851], [8.842, 2.826, 8.098], [9.695, 9.405, 9.998], [4.935, 7.755, 5.787], [0.576, 4.932, 6.886], [10.242, 9.147, 5.758], [1.438, 8.085, 9.79], [8.408, 10.333, 9.84], [5.782, 2.677, 9.518], [5.98, 1.523, 8.391], [9.784, 6.875, 10.59], [3.015, 5.764, 15.016], [7.576, 6.308, 11.912], [9.651, 7.509, 13.288], [1.67, 0.915, 8.615], [10.326, 1.927, 6.128], [8.086, 10.448, 8.244], [2.166, 4.429, 10.231], [2.395, 6.798, 11.912], [8.505, 6.464, 19.868], [6.759, 6.376, 14.875], [1.408, 4.644, 23.711], [1.42, 9.92, 17.951], [8.414, 6.089, 22.181], [8.591, 1.538, 15.979], [8.952, 6.354, 16.888], [3.161, 7.555, 19.58], [5.028, 3.418, 19.459], [1.511, 8.873, 19.787], [6.657, 2.254, 21.705], [10.018, 2.272, 19.506], [1.402, 2.201, 23.648], [10.07, 8.781, 18.157], [3.157, 3.497, 23.288], [9.965, 3.606, 17.799], [6.658, 3.504, 23.292], [8.372, 3.588, 19.807], [4.912, 9.895, 23.708], [3.265, 2.11, 19.533], [10.155, 7.496, 21.69], [7.039, 7.46, 16.423], [1.347, 1.479, 20.08], [2.858, 3.501, 18.238], [3.486, 2.065, 14.485], [4.607, 4.149, 17.538], [6.662, 10.224, 21.894], [8.414, 9.901, 23.706], [6.682, 2.317, 19.487], [3.162, 4.968, 21.896], [10.497, 1.006, 17.844], [6.419, 7.38, 19.62], [10.158, 10.223, 21.884], [8.511, 0.991, 19.898], [3.156, 2.246, 21.7], [1.656, 6.644, 15.253], [4.912, 0.838, 22.186], [10.162, 8.75, 23.274], [1.409, 0.835, 22.173], [10.15, 2.25, 21.694], [3.742, 5.553, 16.461], [3.067, 0.616, 18.167], [6.881, 3.653, 17.641], [8.41, 2.208, 23.657], [4.912, 6.086, 22.184], [3.963, 6.882, 14.273], [3.163, 8.749, 23.278], [6.672, 7.502, 21.699], [3.165, 7.495, 21.695], [3.164, 10.22, 21.887], [4.906, 4.647, 23.716], [7.071, 8.759, 18.354], [4.731, 6.221, 20.043], [1.411, 7.453, 23.643], [4.84, 8.687, 19.781], [10.401, 2.434, 16.14], [8.316, 4.953, 18.209], [8.421, 7.458, 23.656], [6.661, 4.974, 21.902], [5.456, 8.814, 16.136], [8.409, 0.842, 22.179], [1.411, 6.081, 22.177], [10.387, 7.554, 19.653], [4.904, 2.204, 23.661], [8.292, 8.912, 15.804], [4.917, 7.454, 23.654], [8.411, 4.652, 23.712], [10.16, 4.968, 21.892], [5.016, 0.985, 20.052], [6.667, 8.751, 23.284], [10.157, 3.498, 23.284], [1.412, 9.895, 23.698], [1.398, 6.293, 19.919], [5.368, 2.765, 13.58], [3.088, 8.45, 17.733], [3.207, 8.646, 15.431], [1.726, 1.984, 15.471], [4.109, 0.182, 14.792], [6.604, 1.044, 17.839], [6.491, 6.134, 18.008], [6.755, 2.301, 16.243], [10.422, 2.688, 11.969], [8.516, 10.325, 17.494], [2.844, 4.414, 14.092], [5.93, 9.907, 14.543], [5.013, 10.024, 18.116], [10.19, 7.673, 15.38], [5.816, 6.604, 13.055], [4.759, 2.74, 16.163], [4.761, 0.138, 11.258], [1.655, 4.855, 12.196]]}, "structure_after_r2SCAN": {"cell_angstrom": [10.5, 10.5, 29.0], "elements": "Si O Si O O O O O O Si O O O O Si Si O Si O Si O O O O Si O Si Si O O Si O O Si Si Si O O O Si O Si O O O Si Si Si Si O O O O O O O O O O O Si Si O O Si O O Si O O O O O O O Hf Hf O O Hf O O O Hf O O Hf O Hf O O Hf O Hf O O Hf Hf O O Hf O O Hf O O O O Hf Hf Hf O O O O O Hf O Hf O O O O O O O O Hf Hf O O O Hf Hf Hf O O O O O O Hf Hf O O O O Y O O O O Mg O Y O Mg Y Y Y O O Y", "tags": "0001010000110101000111100111100111110110010100100001100100011101111000111121211111212121212121111122121121212222111221222221121112212212122212221111111111111111111", "positions_angstrom": [[9.522, 5.212, 6.506], [1.116, 10.161, 7.717], [8.882, 2.516, 6.5], [2.63, 9.475, 11.881], [2.77, 6.05, 5.674], [7.925, 3.025, 12.73], [8.828, 3.955, 5.723], [6.67, 3.954, 9.072], [2.35, 8.626, 5.792], [1.227, 9.735, 6.127], [1.092, 9.149, 15.223], [9.71, 5.147, 12.348], [7.623, 1.512, 6.233], [4.141, 8.131, 10.234], [9.323, 7.994, 6.446], [3.375, 4.465, 9.266], [2.025, 3.406, 5.412], [4.542, 7.228, 8.957], [2.175, 1.933, 7.462], [3.257, 0.409, 11.288], [8.726, 1.239, 10.506], [0.52, 1.755, 9.435], [9.969, 3.658, 14.321], [5.944, 7.46, 8.138], [6.15, 8.318, 6.758], [3.028, 1.595, 12.317], [8.994, 6.567, 11.771], [10.395, 8.007, 9.495], [2.713, 0.494, 9.751], [8.635, 5.38, 7.874], [1.447, 2.0, 6.005], [7.187, 9.564, 10.509], [6.153, 2.354, 11.012], [6.113, 9.879, 11.655], [9.395, 3.622, 12.843], [9.894, 2.374, 10.395], [1.71, 0.561, 5.284], [4.218, 3.101, 9.493], [5.75, 8.657, 12.645], [3.375, 7.465, 6.242], [9.518, 6.581, 5.664], [6.605, 2.113, 12.529], [7.717, 8.217, 6.338], [4.445, 5.71, 9.538], [3.365, 7.484, 7.868], [2.111, 4.739, 6.388], [2.629, 8.114, 10.94], [8.258, 4.146, 8.849], [6.875, 0.624, 7.399], [3.033, 4.495, 7.683], [9.944, 7.774, 7.952], [6.823, 0.462, 12.714], [9.185, 3.855, 10.152], [5.924, 9.937, 6.851], [8.842, 2.826, 8.098], [9.768, 9.414, 9.99], [4.935, 7.755, 5.787], [0.576, 4.932, 6.886], [10.242, 9.147, 5.758], [1.489, 8.126, 9.791], [8.452, 10.299, 9.814], [5.755, 2.688, 9.493], [5.98, 1.523, 8.391], [9.845, 6.783, 10.38], [2.892, 5.572, 14.904], [7.458, 6.319, 11.428], [9.464, 7.62, 12.871], [1.67, 0.915, 8.615], [10.326, 1.927, 6.128], [8.086, 10.448, 8.244], [2.181, 4.513, 10.312], [2.54, 6.884, 11.939], [8.27, 5.965, 19.151], [6.843, 6.022, 14.206], [1.205, 4.115, 22.864], [1.289, 9.593, 17.184], [8.21, 5.56, 21.334], [8.401, 1.329, 15.299], [8.911, 6.141, 16.499], [2.902, 6.991, 18.502], [4.873, 2.95, 18.967], [1.333, 8.338, 18.89], [6.453, 1.724, 20.858], [9.856, 1.85, 18.777], [1.198, 1.671, 22.801], [9.941, 8.468, 17.269], [2.954, 2.967, 22.44], [9.849, 3.278, 17.211], [6.455, 2.974, 22.444], [8.207, 3.133, 19.143], [4.708, 9.365, 22.86], [3.077, 1.703, 18.772], [9.952, 6.967, 20.843], [6.937, 7.11, 15.768], [1.166, 0.897, 19.258], [2.635, 3.36, 17.934], [3.401, 1.958, 14.342], [4.45, 4.122, 17.386], [6.458, 9.694, 21.047], [8.211, 9.372, 22.858], [6.512, 1.856, 18.706], [2.958, 4.438, 21.048], [10.295, 0.659, 17.12], [6.184, 6.994, 18.824], [9.955, 9.693, 21.036], [8.302, 0.542, 19.063], [2.953, 1.717, 20.852], [1.463, 6.307, 14.571], [4.708, 0.308, 21.338], [9.958, 8.221, 22.426], [1.206, 0.305, 21.325], [9.947, 1.721, 20.846], [3.224, 5.571, 16.532], [2.883, 0.352, 17.304], [6.705, 3.293, 17.098], [8.206, 1.679, 22.81], [4.708, 5.556, 21.337], [4.016, 6.505, 14.177], [2.96, 8.219, 22.43], [6.468, 6.972, 20.852], [2.962, 6.965, 20.848], [2.96, 9.69, 21.04], [4.702, 4.117, 22.868], [7.002, 8.388, 17.736], [4.502, 5.657, 19.118], [1.208, 6.924, 22.796], [4.546, 8.142, 18.869], [10.216, 2.117, 15.559], [8.195, 4.528, 17.588], [8.218, 6.928, 22.808], [6.457, 4.444, 21.054], [5.357, 8.366, 15.533], [8.206, 0.312, 21.332], [1.207, 5.551, 21.33], [10.134, 7.089, 18.725], [4.701, 1.674, 22.814], [8.001, 8.725, 15.11], [4.713, 6.925, 22.806], [8.207, 4.122, 22.865], [9.957, 4.438, 21.044], [4.838, 0.483, 19.214], [6.463, 8.222, 22.436], [9.954, 2.968, 22.436], [1.209, 9.365, 22.851], [1.11, 5.824, 19.018], [5.588, 2.492, 13.689], [2.885, 8.228, 16.84], [3.154, 8.588, 14.494], [1.551, 1.662, 14.96], [4.238, 0.073, 14.609], [6.368, 0.672, 16.976], [6.284, 5.735, 17.226], [6.398, 2.152, 15.542], [10.448, 2.723, 11.915], [8.323, 10.053, 16.829], [2.839, 4.168, 14.02], [6.214, 9.689, 14.328], [4.758, 9.659, 17.303], [10.103, 7.536, 14.908], [5.658, 6.436, 12.564], [4.422, 2.763, 15.939], [4.83, 0.102, 11.046], [1.566, 4.99, 12.284]]}, "run_times": ["melt and quench of 2 cells with the learned potential PET-MAD, 64 runs (163 atoms): 2,088 to 6,359 s each on 4 vCPUs (AMD EPYC, Intel Xeon).", "r²SCAN relaxation, 127 runs (163 atoms): 118 to 863 s each on 16 vCPUs (AMD EPYC, Intel Xeon).", "HSE06 single point, 4 runs (163 atoms): 732 to 803 s each on 16 vCPUs (AMD EPYC, Intel Xeon)."]}